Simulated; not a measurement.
{"site": "one of the stack's own Ga–O bonds", "place": "0.9 Å into the amorphous InGa₃Zn₂O₈ from interface 2, amorphous InGa₃Zn₂O₈ over amorphous Al₂O₃", "stack": "amorphous Al₂O₃ on amorphous InGa₃Zn₂O₈", "series": ["the reactions of one bond (at Ga32–O135, one of the stack's own Ga–O bonds) in a stack of amorphous Al₂O₃ on amorphous InGa₃Zn₂O₈, by the reagent", "the step X–Y + H₂O → X–OH + H–Y (X and Y are the bond's own atoms), at the bonds of one interface in a stack of amorphous Al₂O₃ on amorphous InGa₃Zn₂O₈, at interface 2, amorphous InGa₃Zn₂O₈ over amorphous Al₂O₃"], "model": "The clean cell has 270 atoms and is 11.0 × 11.0 Å in the plane. It repeats 14 Å of amorphous InGa₃Zn₂O₈ and 11 Å of amorphous Al₂O₃, with no vacuum. The periodic stack has 14 Å of amorphous InGa₃Zn₂O₈ and 11 Å of amorphous Al₂O₃, with two abrupt interfaces and no hydrogen. Both glasses were melted and quenched together, with walls to keep their cations from mixing, on the learned potential NEP89, and then annealed on the learned potential PET-MAD, while a restraint kept the layers from polarising along the normal. This one was chosen from 8 that r²SCAN relaxed, by their energies, gaps, built-in fields and odd coordinations. It was quenched as InGaZnO₄, and Ga then replaced half of the In, evenly in depth and on the sites with fewer neighbours. r²SCAN aged it by keeping whichever of 1022 local disturbances lowered it, and relaxed its atoms and its period at a fixed area. The glass rearranged on that replacement, with atoms moving by up to 2.2 Å, so a site may have other neighbours than in the InGaZnO₄ stack. It is one model of many possible local structures.", "method": "Plane-wave PAW DFT in our DFT code, with waves that fade out about a cutoff of 510 eV and end at 561, the one k-point (¼, ¼, ¼) and 0.01 eV of Gaussian smearing. A model of springs sketched routes for this step, with its possible partners and the sides from which they meet. A learned potential followed those, and proposed 4 routes. The meta-GGA r²SCAN took a single point at each one's top, and relaxed the ends of the lowest 3, with all atoms free in a fixed lattice. It ran a climbing-image nudged elastic band of five inner images on 2 of them, and the one with about the lowest top is given, with a preference for the named bonds and for low ends. The screened hybrid HSE06 then relaxed that route's ends and band again. The values in the double range-separated hybrid HISS are single points on HSE06's structures. The values in r²SCAN+rVV10 and the GGA RPBE are single points on r²SCAN's structures. The periodic images of each stage's fitted dipole are removed by this study's own model of layered dielectrics. Every functional's start, top and end were solved with a search for lower electronic states. This is one step at one site of one model, and another mechanism can be lower. The energies have no vibrations, tunnelling or temperature.", "known_errors": "Against 10 measured activation energies of H₂'s reaction with dangling bonds and of the H's loss, with zero-point terms, HSE06 was 0.35 eV off on average (16% of their size). That missed our marks, but beat predicting no change between like cases. The others' mean misses were: HISS 0.36 eV (17%), r²SCAN 0.39 eV (18%). At the Si and Ge of a channel, its barriers counted from H₂ in the gas were on average 0.33 eV too low (21%), and its energies to free an H atom 0.48 eV too high (18%). Some of the measured barriers count from H₂ dissolved in the oxide, which could move that first error by 0.1 eV (6%) either way. Those are all in Si, SiGe, SiC or SiO₂, and no other material's, passivant's or step's energy was checked. In 162 cases drawn at random, a wider search from another seed found a top over 0.1 eV lower in r²SCAN for 11, by up to 1.05 eV (65% of its barrier). In 124 cases, VASP's r²SCAN barrier on the same structures differed by 0.01 eV on average (0.9%).", "notes": ["In r²SCAN another route's start, with the reactants placed otherwise, lies 1.19 eV under this one's, so the barrier from there is that much higher."], "conventions": "The reaction energy is the end's less the start's. Each is this route's own local minimum, with the reactants or the products side by side, and their lowest form can lie well under it. Atoms keep their numbers in the clean stack, but for added ones and the site's own H, which follow those, and z runs across the layers. Each near atom is given in one periodic image, so a bond may cross the cell's edge. An IAO charge is an atom's charge in our DFT code's intrinsic atomic orbitals.", "bonds_in_HSE06": {"broken": ["Zn48–O135", "O271–H273"], "formed": ["Ga32–O271", "O135–H273"]}, "reverse_barrier_eV": {"HSE06": 0.83, "HISS": 0.89, "r²SCAN": 0.81, "r²SCAN+rVV10": 0.81, "RPBE": 0.72}, "eV over the neutral site alone and H₂O in the gas": {"start": {"HSE06": 0.99, "HISS": 0.92, "r²SCAN": 0.72, "r²SCAN+rVV10": 0.44, "RPBE": 1.67}, "top": {"HSE06": 1.14, "HISS": 1.11, "r²SCAN": 0.89, "r²SCAN+rVV10": 0.63, "RPBE": 1.82}, "end": {"HSE06": 0.31, "HISS": 0.23, "r²SCAN": 0.08, "r²SCAN+rVV10": -0.18, "RPBE": 1.1}}, "agreement_of_the_functionals": {"spread_of_the_barrier": "0.05 eV, or 31% of HSE06's barrier", "all_give_the_reaction_energy_one_sign": true}, "paths": {"HSE06": {"distance_along_it_angstrom": [0.0, 0.53, 1.06, 1.53, 1.96, 2.47, 2.93], "uncorrected_energy_eV": [0.0, 0.07, 0.16, -0.16, -0.49, -0.64, -0.67], "lengths_angstrom": {"Ga32–O135": [3.57, 3.51, 3.45, 3.37, 3.44, 3.49, 3.5], "Ga32–O271": [2.41, 2.23, 2.11, 2.01, 1.99, 1.99, 1.98], "Zn48–O135": [2.03, 2.05, 2.1, 2.17, 2.21, 2.29, 2.43], "O135–H273": [2.22, 2.02, 1.55, 1.07, 0.98, 0.97, 0.98], "O271–H273": [1.0, 0.98, 1.01, 1.33, 1.61, 1.9, 2.1]}}, "r²SCAN": {"distance_along_it_angstrom": [0.0, 0.56, 1.12, 1.58, 2.05, 2.48, 2.93], "uncorrected_energy_eV": [0.0, 0.06, 0.18, -0.14, -0.49, -0.6, -0.64], "lengths_angstrom": {"Ga32–O135": [3.55, 3.53, 3.47, 3.38, 3.46, 3.51, 3.51], "Ga32–O271": [2.44, 2.26, 2.13, 2.03, 2.0, 1.99, 1.99], "Zn48–O135": [2.04, 2.05, 2.09, 2.15, 2.2, 2.28, 2.4], "O135–H273": [2.24, 2.04, 1.56, 1.08, 0.98, 0.97, 0.98], "O271–H273": [1.0, 0.98, 1.02, 1.33, 1.64, 1.89, 2.08]}}}, "hydrogen's_vibrations_in_r²SCAN": {"moving_atoms_with_all_others_held": ["H273"], "harmonic_modes_per_cm": {"start": [1098, 1279, 2815], "top": [614, 1178, 2683], "end": [864, 1205, 3262]}, "note": "The top's unstable mode needs atoms that are held here, so it isn't among these, and the top's zero-point term keeps a mode too many.", "zero_point_energy_to_add_eV": {"barrier": {"H": -0.044, "D": -0.031}, "reverse_barrier": {"H": -0.053, "D": -0.038}, "reaction_energy": {"H": 0.009, "D": 0.006}}}, "electrons_in_HSE06": {"gap of amorphous InGa₃Zn₂O₈, eV": 2.86, "start": {"iao_charges": {"O271": -0.62, "H272": 0.39, "H273": 0.38, "Ga32": 1.12, "O135": -0.96}, "localised orbitals over the valence edge of amorphous InGa₃Zn₂O₈": [{"eV": 0.07, "spin": "both", "filling": 1.0, "largest_shares": {"O135": 0.36, "O236": 0.1, "O67": 0.08, "O233": 0.06}}]}, "top": {"iao_charges": {"O271": -0.63, "H272": 0.39, "H273": 0.38, "Ga32": 1.12, "O135": -0.94}}, "end": {"iao_charges": {"O271": -0.76, "H272": 0.38, "H273": 0.36, "Ga32": 1.12, "O135": -0.77}}}, "ends_in_HSE06": {"start": [{"atom": "O271", "bonds_angstrom": {"H272": 0.979, "H273": 0.999, "Al181": 2.013}, "bond_angles_degrees": [95.5, 110.7, 131.2]}, {"atom": "H272", "bonds_angstrom": {"O271": 0.979}}, {"atom": "H273", "bonds_angstrom": {"O271": 0.999}}, {"atom": "Ga32", "bonds_angstrom": {"O257": 1.862, "O80": 1.876, "O256": 1.914, "O209": 1.916}, "bond_angles_degrees": [80.0, 99.8, 100.5, 110.7, 117.9, 145.3]}, {"atom": "O135", "bonds_angstrom": {"Al181": 1.826, "Ga5": 1.836, "Zn48": 2.031}, "bond_angles_degrees": [102.9, 124.6, 132.2]}], "end": [{"atom": "O271", "bonds_angstrom": {"H272": 0.964, "Al181": 1.923, "Ga32": 1.978}, "bond_angles_degrees": [98.6, 116.0, 129.3]}, {"atom": "H272", "bonds_angstrom": {"O271": 0.964}}, {"atom": "H273", "bonds_angstrom": {"O135": 0.977}}, {"atom": "Ga32", "bonds_angstrom": {"O257": 1.901, "O80": 1.935, "O256": 1.961, "O209": 1.962, "O271": 1.978}}, {"atom": "O135", "bonds_angstrom": {"H273": 0.977, "Al181": 1.907, "Ga5": 1.933}, "bond_angles_degrees": [94.8, 108.7, 125.7]}]}, "near_atoms_in_HSE06_angstrom": {"start": {"H273": [0.17, 0.53, 0.38], "O271": [-0.43, 0.68, -0.4], "O135": [0.98, -1.29, -0.61], "H272": [-0.94, 1.51, -0.3], "Al181": [0.92, 0.11, -1.78], "O67": [1.16, 0.16, 1.65], "Ga34": [-0.31, -0.72, 2.23], "O256": [-1.98, -0.16, 1.52], "Ga32": [-2.5, -0.55, -0.28], "Ga5": [-0.12, -2.74, -0.36], "O114": [2.11, 1.39, -1.3], "O121": [-0.01, -2.43, 1.56], "Zn48": [2.27, -1.43, 0.95], "O257": [-1.96, -2.33, -0.39], "O208": [-0.17, 1.21, -2.81], "O73": [-0.51, -1.38, -2.88], "In22": [1.38, 2.12, 2.17], "O109": [-2.47, 2.2, 0.37], "O209": [-2.79, 0.18, -2.03], "Al166": [-1.46, 0.03, -3.21], "Ga35": [-2.05, 1.9, 2.16], "O65": [0.46, 3.44, 0.83], "O194": [1.97, -0.8, -2.98], "O89": [1.01, -3.58, -2.04], "O93": [3.33, -2.71, -0.28], "O80": [-4.34, -0.2, -0.19], "Zn55": [-2.17, 3.82, -0.72]}, "top, those over 0.1 Å from the start": {"H273": [0.0, 0.0, 0.0], "O271": [-0.68, 0.56, -0.51], "O135": [0.92, -1.14, -0.5], "H272": [-1.06, 1.39, -0.14], "O67": [1.33, 0.06, 1.92], "O73": [-0.44, -1.27, -2.85]}, "end, those over 0.1 Å from the start": {"H273": [0.95, -0.63, 0.24], "O271": [-0.62, 0.51, -0.57], "O135": [1.06, -1.21, -0.54], "H272": [-0.94, 1.42, -0.52], "Al181": [0.81, 0.18, -1.82], "O67": [1.39, -0.03, 1.78], "Ga34": [-0.27, -0.62, 2.23], "Ga32": [-2.35, -0.42, -0.36], "Zn48": [2.56, -1.6, 1.33], "O208": [-0.16, 1.33, -2.91], "O73": [-0.46, -1.23, -2.83], "In22": [1.45, 2.01, 2.07], "O209": [-2.84, 0.22, -2.15], "Al166": [-1.47, 0.14, -3.23], "O89": [1.0, -3.46, -1.95], "O93": [3.38, -2.66, -0.19]}}, "other_routes_in_r²SCAN": ["Its top lies 0.09 eV under the given one's, and in it O73–H273 also forms."], "run_times": ["r²SCAN relaxation in our DFT code (270 atoms): 85 s on 16 vCPUs (AMD EPYC).", "r²SCAN single point with a search for lower states in our DFT code, 4 runs (270 to 273 atoms): 137 to 366 s each on 16 vCPUs (AMD EPYC, Intel Xeon).", "sketches of the reaction's routes from a model of springs: 4 s on 2 vCPUs (AMD EPYC).", "searches for saddles and their ends with a learned potential, and not DFT (273 atoms): 143 s on one shared H100.", "r²SCAN single point in our DFT code, 4 runs (273 atoms): 40 to 139 s each on 16 vCPUs (AMD EPYC, Intel Xeon).", "r²SCAN relaxation of a reaction's end in our DFT code, 6 runs (273 atoms): 94 to 423 s each on 16 vCPUs (AMD EPYC, Intel Xeon).", "r²SCAN elastic band in our DFT code, 2 runs (273 atoms): 809 to 2,492 s each on 16 vCPUs (AMD EPYC, Intel Xeon).", "HSE06 relaxation in our DFT code (270 atoms): 25 s on one H200.", "HSE06 single point with a search for lower states in our DFT code (270 atoms): 588 s on 32 vCPUs (AMD EPYC).", "HSE06 relaxation of a reaction's end in our DFT code, 2 runs (273 atoms): 15 to 16 s each on one H200.", "HSE06 elastic band in our DFT code (273 atoms): 90 s on one H200.", "HSE06 single point with a search for lower states in our DFT code, 3 runs (273 atoms): 35 to 38 s each on one H200.", "HISS single point with a search for lower states in our DFT code, 3 runs (273 atoms): 48 to 50 s each on one H200.", "HISS single point with a search for lower states in our DFT code (270 atoms): 559 s on 32 vCPUs (AMD EPYC).", "RPBE single point with a search for lower states in our DFT code, 4 runs (270 to 273 atoms): 86 to 113 s each on 16 vCPUs (AMD EPYC, Intel Xeon).", "r²SCAN+rVV10 single point with a search for lower states in our DFT code, 4 runs (270 to 273 atoms): 108 to 261 s each on 16 vCPUs (AMD EPYC, Intel Xeon).", "r²SCAN displacements of hydrogen in our DFT code, 3 runs (273 atoms): 142 to 197 s each on 16 vCPUs (AMD EPYC, Intel Xeon)."]}